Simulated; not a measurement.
{"about": "The threshold displacement energy is the least kinetic energy that one atom of a crystal has to be given for a defect to be left behind. It decides which ions and electrons damage the crystal in plasma etching, ion implantation and electron microscopy, and it depends strongly on the direction of the kick.", "case": "Te, bonded to 3 Sb, in Sb2Te3 (tetradymite structure), kicked in one direction (random direction 4, along [0.93 −1 0.07 −0.01], 36° from pointing at a bonded neighbour)", "series": ["Displacing Te, bonded to 3 Sb, in Sb2Te3 (tetradymite structure), as the kick's direction (indexed in hexagonal axes) changes", "Displacing an atom X, bonded to 3 A, in crystals A2X3 of the tetradymite structure, with the kick's direction fixed (random direction 4, along [0.93 −1 0.07 −0.01], 36° from pointing at a bonded neighbour), as the crystal changes"], "method": "Born–Oppenheimer molecular dynamics in r²SCAN, in VASP (plane waves to 300 eV, the PAW files Sb, Te, one mean-value k-point, no spin, and Gaussian smearing of 0.1 eV), in a cell of 140 atoms at the lattice constants of r²SCAN+rVV10. One atom of the relaxed crystal is given the kick, and our own velocity Verlet integrator moves the atoms on VASP's forces. Friction on the half of the atoms that lie farthest from the kick stands in for the rest of the crystal. A trajectory ends once every atom is back on a site of its own element, though not necessarily its first one, or once the damage has stopped changing. What is left is then relaxed, and counts as damage if an atom is still out of place and the cell lies over 0.5 eV above the perfect one. The kick is raised in strides of 20%, or more while no atom gets far, and the first stride that leaves damage is halved. Where an atom first went over 1.8 bonds and came back, at under two thirds of the threshold, the kicks 9.5% on either side are tried too. This is the bulk crystal, in which the next layer stops an atom that would leave a monolayer.", "limits": "The nuclei are classical and start at rest, with no thermal or zero-point motion, which would blur the threshold. The electrons stay in their lowest state without spin, so excited states and doping play no part. The cell as a whole is neutral, though a vacancy and an interstitial in it can take opposite charges. Damage counts as lasting if it's still there at the end, however small the barrier to its healing, so much of it may not survive at room temperature. A stronger kick doesn't always leave more damage, and a narrow window of damage can be missed between the kicks that were tried, or below them.", "tests_of_the_method": "The cell's size, the friction and the rules for ending a trajectory were tested without DFT, on 180 thresholds in eight classical models of Si, diamond, SiC, GaN, CdTe, quartz and MgO, against longer runs in cells of about 4,000 atoms with no friction, and with the damage relaxed in both. Of the thresholds for any damage, 60% were the same and 86% within 20%, but 8% differed by over a factor of 1.5, and those for a vacancy and an interstitial did about as well. In the same models a search in steps of 9.5% found a lower window of damage in a tenth of the cases, a median 30% lower. The PAW files' errors at short range are from two free atoms' energy in r²SCAN, in VASP at 400 eV, less that with all electrons, in PySCF. Of 24 relaxed vacancy–interstitial pairs that were drawn at random (in Al2O3, AlN, GaAs, Ge, MgO, Si3N4, SiC, SiGe, SiO2), and run for 0.5 ps at about 250 K, 24 lasted. ", "lab_check": "In crystals of this sort these thresholds haven't been checked against measurements. In oxides, the same method's least thresholds for O came out 60% and 72% under two measured ones.", "crystal_in_r²SCAN": {"name": "Sb2Te3 (tetradymite structure)", "axes_in_which_directions_are_indexed_Å": {"a": [4.286, 0.0, 0.0], "b": [-2.143, 3.712, 0.0], "c": [0.0, 0.0, 31.085]}, "volume_per_atom_Å³": 32.96, "masses_Da": {"Sb": 121.76, "Te": 127.6}, "shortest_distance_between_the_supercell's_images_Å": 17.2, "the_struck_atom's_bonds_Å": {"Sb": [2.99, 3.0, 3.01]}, "note": "The cell, and so its axes and volume, are r²SCAN+rVV10's.", "the_struck_atom's_Bader_charge": -0.34, "mean_Bader_charges": {"Sb": 0.59, "Te": -0.39}}, "direction": {"name": "random direction 4, along [0.93 −1 0.07 −0.01], 36° from pointing at a bonded neighbour", "unit_vector": [0.832, -0.554, -0.031], "atoms_near_its_line": [{"element": "Sb", "ahead_Å": 2.43, "aside_Å": 1.78}, {"element": "Te", "ahead_Å": 3.57, "aside_Å": 2.37}, {"element": "Te", "ahead_Å": 3.84, "aside_Å": 1.91}]}, "threshold_displacement_energy_in_r²SCAN": {"for_any_lasting_damage": {"eV": 7.93, "between_eV": [7.57, 8.29]}, "for_a_vacancy_and_an_interstitial": {"eV": 7.93, "between_eV": [7.57, 8.29]}, "about": "Each is the middle of the two kicks that it lies between. The second needs an empty site: one that is left over when as many sites as possible are each given an atom of their own, within 0.8 of their shortest bond, or 0.65 for an atom of another element that has a nearer site. The second is usually sought up to three times the first, or 153 eV. The first also counts switched bonds and swapped atoms, if they cost over 0.5 eV. Either counts damage among any of the crystal's elements, and not only the struck one."}, "kicks_tried_in_r²SCAN": [{"kick_eV": 6.91, "outcome": "no damage: the crystal healed", "farthest_move_of_the_struck_atom_Å": 2.86, "most_kinetic_energy_of_another_atom_eV": 1.5, "fs": 740, "steps": 110, "drift_in_energy_as_percent_of_the_kick": -0.1}, {"kick_eV": 7.57, "outcome": "no damage: the crystal healed", "farthest_move_of_the_struck_atom_Å": 3.09, "most_kinetic_energy_of_another_atom_eV": 1.7, "fs": 555, "steps": 84, "drift_in_energy_as_percent_of_the_kick": 0.2}, {"kick_eV": 8.29, "outcome": "damage (empty sites: 1 Te; atoms between sites or sharing one: 2 Te)", "farthest_move_of_the_struck_atom_Å": 5.03, "most_kinetic_energy_of_another_atom_eV": 1.8, "stored_energy_eV": 3.39, "fs": 845, "steps": 124, "drift_in_energy_as_percent_of_the_kick": 0.2}], "course_of_the_weakest_damaging_kick_in_r²SCAN": {"kick_eV": 8.29, "columns": ["fs", "the struck atom's distance from its site, Å", "its kinetic energy, eV", "the cell's potential energy, eV"], "rows": [[8.04, 0.28, 8.13, 0.16], [11.25, 0.4, 7.96, 0.33], [17.79, 0.62, 7.38, 0.89], [24.63, 0.84, 6.43, 1.77], [36.03, 1.17, 4.6, 3.1], [54.51, 1.58, 3.24, 3.12], [81.26, 2.05, 2.51, 4.1], [118.36, 2.62, 1.71, 5.25], [177.77, 3.22, 0.24, 6.47], [267.77, 3.41, 0.05, 5.81], [395.27, 4.09, 0.54, 5.14], [590.27, 5.01, 0.19, 5.32]], "highest_potential_energy": {"eV": 6.47, "as_percent_of_the_kick": 78, "fs": 177.8, "the_struck_atom's_distance_from_its_site_Å": 3.22}, "most_kinetic_energy_of_another_atom": {"element": "Sb", "eV": 1.82, "fs": 59.6}, "closest_approaches_Å": {"Sb–Sb": 3.36, "Sb–Te": 2.33, "Te–Te": 2.62}, "error_of_the_PAW_files_for_two_free_atoms_that_close_as_percent_of_the_kick": {"Sb–Te": 0.0}}, "what_it_leaves_in_r²SCAN": {"kick_eV": 8.29, "the_struck_atom_ends": "sharing a site of Te with an atom of Te, 4.4 Å from its start", "empty_sites": [{"element": "Te", "from_the_struck_atom's_site_Å": 0.0}], "atoms_out_of_place": 2, "those_atoms": [{"atom": "the struck Te (number 3)", "moved_Å": 4.43, "nearest_site": "Te", "from_that_site_Å": 1.63, "from_the_nearest_empty_site_or_its_periodic_image_Å": 4.43, "shares_that_site_with_number": 29, "neighbours_Å": [["Te", 2.75], ["Sb", 2.82], ["Te", 3.13], ["Te", 3.2]]}, {"atom": "another Te (number 29)", "moved_Å": 1.22, "nearest_site": "Te", "from_that_site_Å": 1.22, "from_the_nearest_empty_site_or_its_periodic_image_Å": 6.78, "shares_that_site_with_number": 3, "neighbours_Å": [["Te", 2.75], ["Sb", 2.91], ["Sb", 3.08], ["Te", 3.34], ["Te", 3.39]]}], "atoms_that_took_a_like_atom's_site": 0, "stored_energy_eV": 3.39, "stored_as_percent_of_the_kick": 41}, "energies_by_method": {"about": "Single points in VASP, without spin, on the r²SCAN structures from the kick of 8.29 eV, each less the perfect cell's energy in the same method. They show how far the methods agree on the energies behind the threshold, and aren't thresholds themselves.", "potential_energy_of_its_highest_frame": {"r²SCAN": {"eV": 6.47}, "PBEsol": {"eV": 5.62, "percent_over_r²SCAN": -13.1}, "RPBE": {"eV": 6.21, "percent_over_r²SCAN": -3.9}, "HSE06": {"eV": 6.06, "percent_over_r²SCAN": -6.3}, "with_other_settings": {"r²SCAN on four k-points": {"eV": 6.36, "percent_over_r²SCAN": -1.6}, "r²SCAN at 500 eV, with the PAW files Sb_d_GW, Te_GW": {"eV": 6.41, "percent_over_r²SCAN": -0.8}}, "the_methods_agree_on_its_sign": true}, "energy_stored_in_the_relaxed_damage": {"r²SCAN": {"eV": 3.39}, "PBEsol": {"eV": 2.81, "percent_over_r²SCAN": -17.1}, "RPBE": {"eV": 3.24, "percent_over_r²SCAN": -4.3}, "HSE06": {"eV": 3.0, "percent_over_r²SCAN": -11.4}, "with_other_settings": {"r²SCAN on four k-points": {"eV": 3.36, "percent_over_r²SCAN": -1.0}, "r²SCAN at 500 eV, with the PAW files Sb_d_GW, Te_GW": {"eV": 3.38, "percent_over_r²SCAN": -0.4}}, "the_methods_agree_on_its_sign": true}, "spin": "In r²SCAN, a start from parallel moments on the atoms around the damage finds no lower state with spin."}, "projectiles_from_r²SCAN's_threshold_for_any_damage": {"about": "The least energy with which each could hand a free atom of this element 7.93 eV, in one head-on collision. These aren't a real ion's thresholds: it loses energy on its way in and pushes on several atoms at once, but in a compound can hand on more by way of another element's atom.", "ions_eV": {"H": 255.0, "He": 67.2, "B": 27.5, "F": 17.6, "Ar": 10.9, "As": 8.51, "Xe": 7.93}, "electron_keV": 345.0}, "structures": {"about": "Lengths are in Å, positions are Cartesian, and atoms are counted from 0.", "primitive_cell": {"symbols": ["Sb", "Sb", "Te", "Te", "Te"], "cell": [[2.1429, 1.2372, 10.3616], [-2.1429, 1.2372, 10.3616], [0.0, -2.4744, 10.3616]], "positions": [[0.0, 0.0, 12.3389], [0.0, 0.0, 18.7458], [0.0, 0.0, 0.0], [0.0, 0.0, 6.6796], [0.0, 0.0, 24.4051]]}, "struck_atom_of_the_primitive_cell": 3, "supercell_in_primitive_vectors": [[-4, 1, 2], [0, 3, -4], [0, -4, 3]], "struck_atom_of_the_supercell": {"number": 3, "starts_at": [-2.148, -13.604, -14.039]}, "supercell_after_the_kick_of_8.29_eV": {"symbols": ["Sb", "Sb", "Te", "Te", "Te", "Sb", "Sb", "Te", "Te", "Te", "Sb", "Sb", "Te", "Te", "Te", "Sb", "Sb", "Te", "Te", "Te", "Sb", "Sb", "Te", "Te", "Te", "Sb", "Sb", "Te", "Te", "Te", "Sb", "Sb", "Te", "Te", "Te", "Sb", "Sb", "Te", "Te", "Te", "Sb", "Sb", "Te", "Te", "Te", "Sb", "Sb", "Te", "Te", "Te", "Sb", "Sb", "Te", "Te", "Te", "Sb", "Sb", "Te", "Te", "Te", "Sb", "Sb", "Te", "Te", "Te", "Sb", "Sb", "Te", "Te", "Te", "Sb", "Sb", "Te", "Te", "Te", "Sb", "Sb", "Te", "Te", "Te", "Sb", "Sb", "Te", "Te", "Te", "Sb", "Sb", "Te", "Te", "Te", "Sb", "Sb", "Te", "Te", "Te", "Sb", "Sb", "Te", "Te", "Te", "Sb", "Sb", "Te", "Te", "Te", "Sb", "Sb", "Te", "Te", "Te", "Sb", "Sb", "Te", "Te", "Te", "Sb", "Sb", "Te", "Te", "Te", "Sb", "Sb", "Te", "Te", "Te", "Sb", "Sb", "Te", "Te", "Te", "Sb", "Sb", "Te", "Te", "Te", "Sb", "Sb", "Te", "Te", "Te"], "cell": [[-10.7144, -8.6604, -10.3616], [-6.4286, 13.6091, -10.3616], [8.5715, -12.3719, -10.3616]], "positions": [[-2.12, -13.62, -8.35], [-2.14, -13.59, -2.0], [-2.28, -13.51, -20.89], [0.61, -16.02, -16.53], [-2.29, -13.56, 3.62], [-4.26, -10.0, -8.4], [-4.26, -9.91, -1.98], [-4.33, -9.85, -20.8], [-4.28, -9.98, -14.03], [-4.29, -9.9, 3.69], [-6.3, -6.31, -8.45], [-6.35, -6.3, -1.75], [-6.46, -6.21, -20.66], [-6.46, -6.2, -14.04], [-6.45, -6.2, 3.71], [-6.45, -8.67, 2.0], [-6.45, -8.66, 8.35], [-6.42, -8.67, -10.33], [-6.37, -8.6, -3.66], [-6.32, -8.78, 13.91], [-8.81, -2.31, -8.5], [-8.52, -2.6, -1.79], [-8.62, -2.49, -20.65], [-8.58, -2.46, -14.06], [-8.56, -2.47, 3.71], [-8.6, -4.97, 2.03], [-8.59, -4.93, 8.39], [-8.58, -4.92, -10.4], [-8.59, -5.07, -3.37], [-7.43, -5.37, 14.21], [-10.76, 1.32, -8.41], [-10.81, 1.06, -1.98], [-10.72, 1.17, -20.72], [-10.69, 1.28, -14.09], [-10.67, 1.24, 3.69], [-2.07, -6.25, -8.58], [-2.05, -6.22, -1.84], [-2.07, -6.23, -20.62], [-2.2, -6.2, -14.1], [-2.1, -6.2, 3.74], [-2.04, -8.7, 2.05], [-2.16, -8.71, 8.29], [-2.14, -8.76, -10.46], [-2.09, -8.63, -3.63], [-2.14, -8.64, 13.96], [-4.11, -2.4, -8.53], [-4.23, -2.48, -1.91], [-4.3, -2.47, -20.68], [-4.32, -2.43, -14.07], [-4.29, -2.45, 3.7], [-4.24, -4.97, 2.06], [-4.29, -4.92, 8.29], [-4.25, -4.96, -10.46], [-4.19, -5.04, -3.43], [-4.13, -4.95, 13.87], [-6.42, 1.28, -8.35], [-6.45, 1.17, -2.01], [-6.44, 1.23, -20.68], [-6.41, 1.28, -14.04], [-6.41, 1.29, 3.67], [-6.43, -1.19, 2.02], [-6.43, -1.23, 8.38], [-6.45, -1.24, -10.38], [-6.44, -1.35, -3.6], [-6.44, -1.31, 14.04], [-8.55, 2.45, 1.93], [-8.54, 2.47, 8.4], [-8.55, 2.48, -10.35], [-8.64, 2.37, -3.67], [-8.52, 2.43, 14.1], [2.26, -8.63, 1.94], [2.12, -8.66, 8.29], [2.12, -8.67, -10.42], [2.17, -8.62, -3.65], [2.09, -8.6, 13.96], [0.08, -2.47, -8.5], [0.04, -2.5, -1.93], [0.02, -2.49, -20.64], [-0.05, -2.4, -14.16], [-0.01, -2.44, 3.72], [0.03, -4.94, 2.02], [-0.01, -4.88, 8.2], [0.01, -4.95, -10.49], [0.04, -4.97, -3.6], [0.0, -4.95, 13.96], [-2.14, 1.24, -8.34], [-2.15, 1.21, -1.98], [-2.15, 1.25, -20.7], [-2.17, 1.32, -14.06], [-2.15, 1.3, 3.66], [-2.14, -1.2, 2.0], [-2.14, -1.19, 8.28], [-2.07, -1.19, -10.47], [-2.14, -1.29, -3.65], [-2.14, -1.31, 14.04], [-4.3, 2.51, 1.92], [-4.26, 2.52, 8.4], [-4.28, 2.46, -10.31], [-4.31, 2.41, -3.71], [-4.27, 2.41, 14.11], [-6.48, 6.18, 1.88], [-6.35, 6.2, 8.44], [-6.34, 6.16, -10.25], [-6.46, 6.18, -3.78], [-6.39, 6.19, 14.09], [6.44, -8.7, 2.06], [6.43, -8.65, 8.37], [6.4, -8.65, -10.42], [6.45, -8.59, -3.61], [6.12, -8.55, 13.89], [4.3, -4.97, 2.04], [4.26, -4.92, 8.28], [4.19, -4.89, -10.53], [4.37, -4.97, -3.64], [4.22, -4.94, 13.95], [2.14, -1.21, 2.05], [2.14, -1.21, 8.32], [2.15, -1.19, -10.48], [2.13, -1.27, -3.65], [2.13, -1.29, 14.04], [-0.04, 2.51, 1.93], [-0.07, 2.44, 8.51], [-0.06, 2.44, -10.29], [-0.01, 2.44, -3.68], [0.01, 2.41, 14.11], [-0.03, -0.02, 12.37], [-0.02, 0.03, 18.76], [0.0, 0.01, 0.03], [-0.01, 0.11, 6.64], [0.04, 0.03, 24.37], [-2.32, 6.29, 1.81], [-1.87, 6.36, 8.27], [-2.07, 6.19, -10.3], [-2.16, 6.19, -3.73], [-2.12, 6.17, 14.1], [-4.32, 9.94, 1.91], [-4.28, 9.86, 8.35], [-4.27, 9.9, -10.31], [-4.31, 10.0, -3.82], [-4.26, 9.9, 14.08]]}}, "run_times": ["r²SCAN+rVV10 relaxation of the crystal's own cell in VASP (5 atoms): 5,179 s on 16 vCPUs (AMD EPYC).", "r²SCAN relaxation in VASP (140 atoms): 598 s on 32 vCPUs (AMD EPYC).", "a leg of a r²SCAN trajectory in VASP, 6 runs (140 atoms): 1,677 to 3,714 s each on 32 vCPUs (AMD EPYC).", "r²SCAN relaxation after a trajectory, in VASP (140 atoms): 589 s on 32 vCPUs (AMD EPYC).", "single points in VASP (r²SCAN, PBEsol, RPBE), 3 runs (140 atoms): 188 to 330 s each on 32 vCPUs (AMD EPYC, Intel Xeon).", "single point in VASP (r²SCAN), 7 runs (140 atoms): 374 to 3,107 s each on 32 vCPUs (AMD EPYC, Intel Xeon).", "single points in VASP (r²SCAN, HSE06), 3 runs (140 atoms): 4,009 to 4,995 s each on 32 vCPUs (AMD EPYC).", "r²SCAN single point in VASP, with Bader's charges by critic2 (140 atoms): 302 s on 32 vCPUs (Intel Xeon)."]}